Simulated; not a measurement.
{"formula": "W2NiB2", "space_group": "P4/mbm", "property": "electric field gradients and quadrupole couplings", "method": {"name": "r²SCAN", "program": "our DFT code", "known_error": "In our tests on 74 crystals, 83 quadrupole couplings of various elements lay typically 10% from the measured ones, and within 25% four times in five, though small ones can be far off."}, "notes": ["The gradients are for atoms at rest. Vzz is the tensor's principal value of largest size. A coupling is the size of eQVzz/h, for the isotope's tabulated quadrupole moment Q (Stone, IAEA, INDC(NDS)-0833, 2021).", "Spin–orbit coupling is left out, which can move the gradients at and beside W. In our tests it moved some heavy elements' by next to nothing, and Bi's in Bi₂Se₃ by over half.", "The gradient at Ni is less sure than the known error says. In our repeats of gradients over 0.3 × 10²¹ V/m² that passed our other checks, our DFT code's and VASP's sizes differed by over a quarter at 17 of 48 sites of Ni and 12 of 44 of Ir, against 4% of all others.", "We haven't compared a gradient at W with measurement, so the known error doesn't cover it."], "caution": "Some of these results are doubtful; see the notes after them.", "structure": {"cell": {"a": 5.676, "c": 3.202}, "sites": [["W", "4g", 0.1789, 0.6789, 0], ["Ni", "2b", 0, 0, 0.5], ["B", "4h", 0.3877, 0.8877, 0.5]], "relaxed_in": "r²SCAN", "starting_structure": "a calculated one from the Open Quantum Materials Database"}, "values": {"sites": {"W": {"Vzz_1e21_V_per_m2": -9.13, "asymmetry": 0.18}, "Ni": {"Vzz_1e21_V_per_m2": -2.21, "asymmetry": 0.0, "isotope": "61Ni", "quadrupole_coupling_size_MHz": 8.66, "highest_NQR_line_MHz": 4.33}, "B": {"Vzz_1e21_V_per_m2": -0.44, "asymmetry": 0.17, "Vzz_axis": "along c", "isotope": "11B", "quadrupole_coupling_size_MHz": 0.433, "highest_NQR_line_MHz": 0.218}}}, "ground_state": {"method": "r²SCAN", "program": "our DFT code", "energy_above_hull_meV_per_atom": 91, "magnetic_order": "none"}, "notes_on_the_results": {"notes": ["By Löwdin's projections, B's p orbital along the axis of Vzz holds 0.96 electrons, and the two across it 0.91 each on average. These counts move charge from anions to cations, so they compare only between sites with like neighbours, and to about 0.03 electron. In our tests an imbalance of under 0.2 electron followed the gradient poorly.", "At W and Ni, a coarser mesh of k-points may change the gradient by up to a quarter, or by 0.04 × 10²¹ V/m² where it is small.", "The remaining notes are on the crystal's structure and ground state.", "The crystal lies 91 meV per atom above another structure of this formula, one from the Materials Project in space group Immm."]}, "run_times": {"this_property": ["Our DFT code, r²SCAN single point with electric field gradients (10 atoms, 3,600 k-points): 16 s on 16 vCPUs (Intel Xeon).", "Our DFT code, r²SCAN single point with electric field gradients (10 atoms, 1,782 k-points): 34 s on 4 vCPUs (Intel Xeon).", "Our DFT code, r²SCAN single point (10 atoms, 792 k-points): 24 s on 4 vCPUs (Intel Xeon).", "Together these used 8.1 vCPU-minutes."]}}